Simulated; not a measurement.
{"formula": "Ca2MnNi2", "space_group": "C2/m", "property": "Bader charges", "method": {"name": "r²SCAN, with Bader's analysis of the density", "program": "our DFT code", "known_error": "In our tests on over 100 crystals, our DFT code's and VASP's mean charges of an element differed by 0.01 e in the median, and by about 0.3 e at most, in perchlorates, where our DFT code's match a calculation with all the electrons."}, "notes": ["A Bader charge is not an oxidation state: in a salt it's usually smaller, and in an alloy it also counts how the atoms share the space.", "Our own script averages the atoms' charges, and gives any maximum of the density on a bond between two like atoms of a non-metal or metalloid to those atoms.", "Electrons between the atoms, as in an electride, count as an atom's unless the density has a maximum there.", "The remaining notes are on the crystal's structure and ground state.", "A non-collinear magnetic order, of which none was calculated, may be lower.", "r²SCAN can give a metal moments that are too large, or that the real one lacks, and can choose the wrong order."], "values": {"mean_charges_e": {"Ca": 1.27, "Mn": -0.15, "Ni": -1.2}, "mean_basin_volumes_Å3": {"Ca": 14.7, "Mn": 21.8, "Ni": 23.7}}, "structure": {"cell": {"a": 9.867, "b": 5.378, "c": 8.154, "beta": 114.51}, "sites": [["Ca", "4i", 0.1954, 0, 0.3521], ["Ca", "4i", 0.2003, 0, 0.8454], ["Mn", "4i", 0.4959, 0, 0.2379], ["Ni", "4g", 0, 0.2231, 0], ["Ni", "4h", 0, 0.2621, 0.5]], "relaxed_in": "r²SCAN", "starting_structure": "a calculated one from the Alexandria database"}, "ground_state": {"method": "r²SCAN", "program": "our DFT code", "energy_above_hull_meV_per_atom": 92, "magnetic_order": "antiferromagnetic"}, "notes_on_the_results": {"notes": ["The remaining notes are on the crystal's structure and ground state.", "The crystal's relaxation began in space group Immm with 5 atoms in the primitive cell, and didn't keep that symmetry.", "Against the structure on which the magnetic orders were first compared, the lowest one's relaxation shifts atoms by up to 0.17 Å."]}, "run_times": {"this_property": ["Our DFT code, r²SCAN single point with Bader charges (20 atoms, 256 k-points, spin-polarised): 90 s on 16 vCPUs (Intel Xeon)."]}}